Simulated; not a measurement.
{"film": "amorphous In–Ga–Zn oxide (In:Ga:Zn = 1:1:2)", "defect": "an oxygen vacancy", "method": "Plane-wave PAW DFT in VASP 6.6.1, with the potentials In_d, Ga_d_GW, Zn, O and H, at 450 eV, in a periodic amorphous cell of about 72 metal atoms, made self-consistent at the one k-point (¼, ¼, ¼). Each run begins with a rough one in PBEsol, which in a charged cell gives a BRMIX warning, as it starts from neutral atoms. Every run is a single point at a structure that r²SCAN relaxed in our DFT code, in a cell that a learned potential had quenched. A defect's structure is a minimum from a search about one site. It needn't be the lowest there, nor its charge the stable one. The cell has one defect for about 100 O, and a uniform background cancels any charge. Its O are matched to the perfect film's by the least movement, which also names any vacant site, and a distance from the defect is from the nearest of that site and its H. r²SCAN and LAK are meta-GGAs, and HSE06 is a screened hybrid. A quadrupole coupling, as NMR sees it, is C_Q = eQV_zz/h, where V_zz is the largest principal value in size of the electric field gradient at the nucleus, with the atoms at rest and no spin. η is that tensor's asymmetry, from 0 to 1, and near 1 the sign of C_Q means little. Q is 2.85783 for ²H, −25.58 for ¹⁷O, 772 for ¹¹⁵In, 107 for ⁷¹Ga and 122 for ⁶⁷Zn, in mb (Pyykkö, Mol. Phys. 116, 1328, 2018), the last good to 8%. The cores are frozen, so their polarisation is left out. The atoms described are any H, any hydroxyl's O, the nearest metal to any H on metal and, where electrons are trapped, the nearby metal or pair of metals whose spheres gain most s electrons in r²SCAN. Beside an H, those must also match the metals that hold the electrons in our DFT code. If that leaves no O or no metal, the most changed one is added, which is that within 4 Å whose 1s level the defect moves most, up or down. In, Ga and Zn count as bonded to O within 2.65, 2.35 and 2.5 Å, and to H within 2.45, 2.2 and 2.25, and H to O within 1.3.", "film's_making": "The film is modelled by 8 cubic, periodic and stoichiometric cells of 162 atoms, with no surface and no hydrogen of their own. A learned potential cooled each from a melt, at 30 K/ps from 1,900 to 700 K, at no pressure. Most compositions were cooled more slowly, but those like this one then tend to crystallise. r²SCAN relaxed the cells to zero pressure, though a cube keeps a shear stress of about 1 GPa, and aged them: it put a vacancy (neutral, and +2) or a proton at each O, or a hydride beside each metal atom, relaxed, undid that and relaxed again, and kept any form that was over 0.04 eV lower with no O–O or metal–metal bond. A wider search can still find lower ones. A sputtered or ALD film isn't made so, and its structure may differ.", "known_errors": "Against PySCF's r²SCAN with all electrons in 11 small molecules, the gradients at In, Ga and Zn were on average 10 to 12% too small with the usual potentials, and 2 to 4% with semicore ones, which free the next s and p shells. With either they were about 4% too small at O, and 3% too large at H. In four cells of amorphous InGaZnO₄, semicore potentials raised In's by 10%, Ga's by 9% and Zn's by 4%. No value here is corrected for that. In five defects' cells with the usual potentials, a cutoff of 600 eV or four k-points moved an element's in r²SCAN by under 1% on average. No larger cell was tried, and no second code has repeated a film.", "lab_check": "Against seven measured couplings of Zn, Ga and O in crystalline oxides and hydroxides, r²SCAN's median miss was 20%, which misses our bar of 15%, LAK's 20% and HSE06's 18%. r²SCAN's were 20 to 26% too small at three Ga, 43% at the one Zn, and up to 17% too large at three O. With semicore potentials, which we tried afterwards, its median miss was 18%. We found none at In or H, or in a film.", "series": "Quadrupole couplings: oxygen vacancies in amorphous In–Ga–Zn oxide (In:Ga:Zn = 1:1:2)", "cell": {"name": "cell 8, site 121, from a later search", "atoms_with_no_defect": "In18 Ga18 Zn36 O90", "side_Å": 12.73, "film's_density_g/cm³": 5.67}, "charge": "+2", "metals_about_the_vacant_site_in_the_perfect_film": "In2Zn2", "atoms_within_4_Å_of_the_defect_or_described_below,_by_their_numbers_in_this_cell,_xyz_in_Å": "the vacant site: 0.00 0.00 0.00; Zn 54: 1.30 -1.59 0.98; O 82: -2.05 0.99 -0.16; In 2: -0.32 -1.12 -2.00; In 4: -1.96 -0.68 1.13; O 98: 1.42 -0.05 -2.03; O 150: -1.89 -1.90 -0.72; O 141: -0.41 -2.15 1.75; O 115: 0.84 -2.67 -0.60; Zn 37: 0.29 2.71 -1.12; O 149: -1.59 0.91 2.50; O 158: 2.82 -0.51 1.21; Zn 59: -1.72 2.44 1.10; O 140: 2.08 2.47 -0.23; O 136: -0.27 2.14 -2.85; O 97: -0.26 3.61 0.51; O 135: -2.02 -0.45 -3.04; In 16: 3.59 1.04 -0.20; Zn 55: -0.03 1.51 3.48; In 12: -0.98 -3.69 0.11; O 96: 1.12 -0.75 3.75", "about_this_form": ["A wider search in r²SCAN has since found a lower form at this site and charge.", "The film doesn't go back once this defect is undone, so its changes include a lasting rearrangement."], "nuclei": [{"nucleus": "¹⁷O of atom 158", "is": "the most changed O within 4 Å", "neighbours_(and_how_many_O_each_metal_has)": "Zn at 1.87 Å (3 O), Zn at 2.06 Å (4 O), In at 2.23 Å (5 O), In at 2.30 Å (5 O)", "from_the_defect_Å": 3.11, "in_the_perfect_film": "Zn at 1.87 Å (4 O), Zn at 1.90 Å (4 O), In at 2.09 Å (5 O)", "moved_from_there_Å": 0.46, "in_the_perfect_film_in_r²SCAN": {"C_Q_MHz": 4.97, "η": 0.38}, "C_Q_MHz": {"r²SCAN": -2.52, "LAK": -2.39, "HSE06": -2.58}, "η": {"r²SCAN": 0.4, "LAK": 0.47, "HSE06": 0.34}}, {"nucleus": "⁶⁷Zn of atom 54", "is": "the most changed metal within 4 Å", "neighbours": "O at 1.87, 1.96 and 1.98 Å; nearest metal In at 3.19 Å", "from_the_defect_Å": 2.28, "in_the_perfect_film": "O at 1.87, 1.99, 2.03 and 2.07 Å; nearest metal In at 3.03 Å", "moved_from_there_Å": 0.31, "in_the_perfect_film_in_r²SCAN": {"C_Q_MHz": -24.5, "η": 0.53}, "C_Q_MHz": {"r²SCAN": 49.3, "LAK": 50.1, "HSE06": 49.8}, "η": {"r²SCAN": 0.57, "LAK": 0.56, "HSE06": 0.63}}], "other_atoms_within_4_Å": {"columns": "the atom (and its neighbours), its distance from the defect in Å, C_Q in MHz in the perfect film in r²SCAN, the same here in r²SCAN, LAK and HSE06, and η here in r²SCAN", "rows": ["O 82 (InZn2) 2.28 3.82 3.29 3.06 3.43 0.44", "In 2 (5 O, was 6 O) 2.31 139 -297 -294 -318 0.41", "In 4 (5 O, was 6 O) 2.36 175 213 210 226 0.81", "O 98 (InZn2) 2.48 -2.79 -4.29 -4.06 -4.52 0.30", "O 150 (In3Zn) 2.77 -1.41 1.11 1.11 1.11 0.20", "O 141 (In3Zn) 2.81 1.98 1.91 1.84 1.94 0.63", "O 115 (In2GaZn) 2.86 2.48 2.63 2.54 2.66 0.76", "Zn 37 (4 O) 2.95 18.1 -31.1 -31.4 -32.7 0.83", "O 149 (InZn3) 3.10 -0.80 2.77 2.53 2.89 0.64", "Zn 59 (4 O) 3.18 -21.9 25.9 26.2 26.1 0.62", "O 140 (In2Zn2) 3.24 -2.17 2.10 1.90 2.25 0.93", "O 136 (InGaZn2) 3.57 3.82 4.15 4.00 4.16 0.62", "O 97 (InZn2, was In2Zn2) 3.66 3.43 -2.87 -2.76 -2.99 0.79", "O 135 (In2Zn) 3.68 3.78 4.03 3.71 4.26 0.60", "In 16 (5 O) 3.74 242 -190 -188 -199 0.75", "Zn 55 (4 O) 3.79 30.0 -27.0 -27.4 -28.2 0.86", "In 12 (6 O) 3.81 -153 148 147 156 0.93", "O 96 (In2Ga, was InGaZn) 3.98 -3.67 -4.28 -3.94 -4.58 0.93"]}, "run_times": ["r²SCAN ground state, with core levels and field gradients, in VASP, 2 runs (161 to 162 atoms): 640 to 724 s each on 16 vCPUs (AMD EPYC, Intel Xeon).", "LAK ground state, with core levels and field gradients, in VASP (161 atoms): 1,106 s on 16 vCPUs (AMD EPYC).", "HSE06 ground state, with core levels and field gradients, in VASP (161 atoms): 2,789 s on 16 vCPUs (Intel Xeon)."]}